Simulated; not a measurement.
{"formula": "Ba3Sb2O6", "space_group": "P-1", "property": "band gap", "method": {"name": "HSE06, without phonons or spin–orbit coupling, but for the values that name the coupling", "program": "dft", "known_error": "In our tests on 31 oxides and halides of Zn, Cd, Ga, In, Ge, Sn or Sb, HSE06's gap was nearly always narrower than the measured one, by 0.55 eV on average."}, "notes": ["The change that spin–orbit coupling makes to the gap is from HSE06 made self-consistent with it.", "Coordinates of k are in the reciprocal axes of the conventional cell."], "structure": {"cell": {"a": 6.166, "b": 9.799, "c": 12.159, "alpha": 105.02, "beta": 90.39, "gamma": 107.98}, "sites": [["Ba", "1a", 0, 0, 0], ["Ba", "2i", 0.1498, 0.2753, 0.7886], ["Ba", "2i", 0.2201, 0.3971, 0.2041], ["Ba", "2i", 0.3893, 0.7895, 0.4392], ["Ba", "2i", 0.4866, 0.966, 0.7996], ["Sb", "2i", 0.0453, 0.0986, 0.3777], ["Sb", "2i", 0.2387, 0.4956, 0.583], ["Sb", "2i", 0.3167, 0.6644, 0.9936], ["O", "2i", 0.0102, 0.5654, 0.3223], ["O", "2i", 0.0276, 0.1108, 0.22], ["O", "2i", 0.0664, 0.7487, 0.012], ["O", "2i", 0.2056, 0.9514, 0.3455], ["O", "2i", 0.2663, 0.0384, 0.6386], ["O", "2i", 0.3776, 0.7082, 0.6556], ["O", "2i", 0.3907, 0.68, 0.1516], ["O", "2i", 0.4353, 0.4184, 0.6584], ["O", "2i", 0.4365, 0.1616, 0.0205]], "relaxed_in": "r²SCAN", "starting_structure": "a measured one from the Crystallography Open Database"}, "values": {"band_gap_eV": 3.78, "gap_type": "indirect, but nearly direct", "valence_top_at": "zone-boundary point k = (0, 0, 0.5)", "conduction_bottom_at": "Γ", "least_direct_gap_eV": 3.81, "least_direct_gap_at": "Γ", "band_gap_with_spin_orbit_eV": 3.78, "least_direct_gap_with_spin_orbit_eV": 3.81}, "ground_state": {"method": "r²SCAN", "program": "dft", "energy_above_hull_meV_per_atom": 0, "band_gap_eV": 3.17, "band_gap_with_spin_orbit_eV": 3.17, "magnetic_order": "none"}, "notes_on_the_results": {"notes": ["At their nearest, the two edges' k-points lie 0.27 Å⁻¹ apart."]}, "run_times": {"this_property": ["HSE06 single point with band energies (33 atoms, 12 k-points, bands at 4 k-points): 40 s on 32 vCPUs (AMD EPYC).", "HSE06 single point with band energies (33 atoms, 6 k-points, bands at 2 k-points): 47 s on 16 vCPUs (AMD EPYC).", "HSE06+SOC single point with band energies (33 atoms, 6 k-points, bands at 2 k-points): 3.2 min on 32 vCPUs (AMD EPYC).", "Together these used 2.3 vCPU-hours."]}}